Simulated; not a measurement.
{"material": "amorphous SiO₂/largely crystalline HfO₂ with an oxide layer of 75% Ga and 25% Ge", "family": "dipole layers between amorphous silica and largely crystalline hafnia", "design": {"dopant": "Ge", "codopant": "Ga", "share": 75}, "added_cations_1e14_per_cm2": {"Ga": 5.44, "Ge": 1.81}, "method": "Learned potentials made this structure. NEP89 quenched the two films, and PET-MAD relaxed them, and then, with every mass set to 25 u, melted the middle of the stack at 5000 K, held it at 3200 K for 4.5 ps, cooled it to 1400 K in 9 ps and then to 100 K, and relaxed it. r²SCAN at 500 eV (PAW, Γ point, dipole correction) then relaxed it for up to 12 steps, towards 0.12 eV/Å. Atoms tagged 0 stayed where the potentials put them, and those tagged 2 moved as one body. The undoped stacks' and crystalline oxides' values were calculated beforehand in the DFT code, with the same PAW files. A threshold shift is the vacuum step of a blank, which is the same stack with a layer of HfO₂, less this stack's.", "check_against_measurements": "This method missed its check: for six elements, differences between mean shifts were 0.32 V off, where 0.25 was allowed and predicting no change gives 0.44. That supports a large change's direction, and not its size. The other quantities are unchecked. No measured shift was compared for Ga. No measured shift was compared for Ge.", "limits": "There is no silicon channel, gate metal or fixed charge, and the layer was put at the interface by hand. The potentials have no explicit long-range electrostatics. PET-MAD's energies favour large dipoles more than r²SCAN's do, so it probably exaggerates differences between layers. The slab's free faces can set its gap. The melt's height is fixed by an assumed volume for each oxide, which the added thickness mostly repeats.", "note": "This is one small glass. Its step scatters from glass to glass by 0.6 to 1.2 V, depending on the layer, so only the mean of many is a prediction. A state's shares are as the DFT code divides it among the atoms, and another division would give other shares.", "zero_of_the_shifts": "The blank only adds HfO₂ to HfO₂, which should shift nothing, yet its vacuum step lies 0.26 ± 0.05 V from that of the stack with no layer, for an unknown cause. So the zero of these shifts is unsure by about that much, and those from the blank were mostly more negative than the measured ones.", "threshold_shift_of_all_cells_V": {"mean": 0.175, "standard_error": 0.072, "cells": 128, "mean_from_the_stack_with_no_layer": 0.44}, "r2SCAN": {"vacuum_step_hafnia_less_silica_eV": -0.762, "slab_gap_eV": 3.506, "highest_filled_state_shares": {"O": 0.95, "Si": 0.01, "Hf": 0.01, "Ga": 0.03, "Ge": 0.0}, "lowest_empty_state_shares": {"O": 0.55, "Si": 0.06, "Hf": 0.05, "Ga": 0.25, "Ge": 0.09}, "threshold_shift_V": -0.846, "largest_force_left_eV_per_angstrom": 0.244, "dopants": {"Ga": {"effective_coordination_number": 3.48, "oxygen_bond_angstrom": 1.812, "share_of_its_oxygens_on_Si": 0.35, "share_of_its_oxygens_on_Hf": 0.41}, "Ge": {"effective_coordination_number": 3.97, "oxygen_bond_angstrom": 1.744, "share_of_its_oxygens_on_Si": 0.25, "share_of_its_oxygens_on_Hf": 0.62}}, "Si_O_Si_bridges": 43, "oxygens_on_one_Si": 9, "O_O_bonds": 0}, "structure_from_the_learned_potentials": {"cell_angstrom": [10.5, 10.5, 29.0], "elements": "O O O Si O Si O Si O O O Si Si O Si O Si O O Si O O O Si Si O O O Si Si O Si O Si O Si O Si O Si O O Si O Si O O O O Si O O O O O O O O O O Si O Si O Si O O O O O Si O Hf Hf O Hf O O O O O O Hf O Hf Hf O Hf O Hf O O O O O Hf Hf Hf O O Hf O Hf O O O O Hf Hf O O O Hf O O O Hf O O Hf O O O Hf O O O O O O Hf O Hf O O O Hf O O Hf O O Hf O O O Ga Ge O O O Ga O O O Ga O O O Ga Ga O Ga Ge O", "tags": "111010011010001111101001000000111001010101100100101101010011110010001110222112122122121111221112111212121121212122121122212221212111212212121221111111111111111111111", "positions_angstrom": [[6.712, 4.37, 15.71], [5.466, 2.33, 14.172], [4.51, 0.235, 10.021], [3.048, 6.274, 8.715], [6.351, 7.968, 15.853], [3.704, 4.766, 6.25], [3.866, 1.414, 7.76], [3.944, 0.392, 11.522], [0.096, 9.33, 10.165], [5.513, 8.206, 5.635], [9.661, 7.712, 19.648], [8.765, 9.824, 6.568], [5.03, 0.634, 8.577], [2.208, 0.648, 5.811], [10.017, 9.136, 11.716], [5.071, 0.098, 12.638], [5.615, 7.044, 9.288], [7.228, 10.059, 11.106], [8.532, 1.559, 10.109], [8.962, 6.721, 6.759], [2.422, 5.923, 10.156], [8.94, 5.704, 8.039], [10.147, 10.12, 5.723], [2.324, 8.808, 12.776], [7.987, 1.631, 8.554], [7.657, 6.452, 5.788], [0.04, 3.918, 9.196], [5.44, 9.821, 7.686], [5.764, 9.775, 6.079], [8.961, 4.293, 8.835], [2.672, 9.902, 11.6], [7.219, 8.516, 11.622], [0.865, 1.418, 9.513], [3.611, 1.467, 6.16], [2.461, 5.691, 5.647], [7.019, 8.824, 14.703], [8.666, 0.412, 7.758], [6.411, 4.476, 10.844], [1.766, 6.825, 7.894], [0.65, 10.419, 9.204], [6.324, 6.992, 7.832], [7.91, 4.325, 10.107], [6.102, 0.962, 13.549], [6.371, 1.542, 8.627], [6.106, 6.777, 6.227], [6.658, 4.811, 12.394], [8.414, 3.063, 7.905], [5.112, 5.533, 5.824], [0.823, 5.6, 13.08], [1.471, 6.856, 6.285], [6.349, 7.895, 10.433], [9.525, 0.135, 12.129], [4.819, 0.511, 5.483], [3.416, 1.852, 11.862], [8.879, 8.308, 7.164], [3.467, 4.411, 12.3], [3.632, 4.993, 7.87], [3.628, 3.132, 5.837], [0.682, 8.619, 12.666], [0.442, 2.997, 11.628], [8.168, 0.798, 11.501], [6.745, 8.293, 13.15], [1.202, 9.896, 6.23], [1.726, 8.403, 5.75], [3.72, 3.295, 11.197], [1.096, 9.805, 7.834], [4.09, 7.516, 8.913], [7.354, 10.024, 5.751], [5.301, 3.248, 10.713], [2.577, 3.28, 9.992], [0.998, 2.997, 10.129], [10.402, 6.494, 6.017], [4.209, 9.396, 23.083], [9.466, 9.391, 23.095], [5.356, 0.643, 23.517], [3.28, 9.348, 19.353], [1.852, 4.152, 19.796], [0.43, 2.391, 21.698], [2.15, 5.92, 17.795], [5.682, 5.894, 21.698], [5.352, 4.145, 23.512], [7.185, 9.521, 17.86], [4.205, 5.892, 23.082], [8.212, 2.391, 21.512], [5.831, 0.55, 18.101], [1.547, 0.643, 21.98], [4.749, 6.076, 17.528], [0.644, 7.554, 18.237], [9.822, 2.326, 17.772], [8.544, 5.842, 19.424], [0.433, 9.392, 21.7], [8.207, 5.894, 21.511], [1.782, 0.678, 19.858], [8.937, 3.779, 13.871], [4.661, 9.325, 17.857], [1.542, 7.641, 21.976], [6.094, 4.334, 17.588], [3.119, 2.45, 19.413], [7.083, 7.722, 19.801], [2.916, 0.647, 23.455], [0.565, 0.67, 18.18], [0.109, 7.637, 23.51], [3.392, 5.836, 19.405], [5.352, 7.643, 23.513], [6.864, 2.395, 17.903], [10.047, 5.886, 18.002], [8.17, 0.643, 23.473], [5.971, 7.744, 17.945], [4.206, 2.392, 23.085], [4.316, 0.774, 19.443], [2.955, 5.889, 21.493], [2.628, 9.463, 14.213], [1.543, 4.141, 21.978], [2.961, 9.403, 21.495], [4.396, 4.013, 19.082], [5.687, 9.396, 21.703], [8.371, 2.419, 19.342], [4.194, 3.888, 16.35], [2.912, 4.144, 23.451], [9.464, 2.388, 23.094], [0.427, 5.89, 21.694], [1.806, 9.392, 17.982], [8.167, 7.643, 23.468], [6.797, 4.143, 21.994], [0.109, 4.14, 23.512], [7.252, 5.984, 17.892], [2.959, 2.39, 21.494], [1.874, 2.3, 17.84], [2.913, 7.645, 23.445], [9.59, 0.578, 19.55], [8.439, 9.374, 19.427], [0.412, 0.127, 15.818], [9.461, 5.889, 23.094], [7.058, 0.636, 19.874], [8.166, 4.142, 23.468], [8.216, 9.4, 21.512], [0.508, 4.037, 17.918], [0.113, 0.64, 23.515], [1.891, 7.564, 19.847], [6.801, 0.644, 21.997], [9.79, 9.255, 17.639], [5.686, 2.393, 21.704], [6.796, 7.644, 21.995], [0.436, 7.584, 15.936], [8.683, 8.899, 14.795], [9.598, 4.056, 19.552], [1.015, 5.963, 14.986], [4.208, 2.398, 15.461], [4.66, 1.229, 16.622], [8.807, 8.081, 11.583], [7.106, 4.18, 19.784], [2.478, 5.881, 11.994], [7.331, 1.594, 12.634], [5.616, 5.58, 9.957], [2.792, 6.285, 14.886], [1.978, 0.408, 14.966], [2.643, 2.02, 14.791], [6.613, 10.429, 14.675], [3.104, 7.481, 12.475], [10.294, 4.12, 12.861], [3.418, 5.583, 16.347], [0.664, 4.493, 15.983], [7.195, 4.195, 14.019], [10.003, 9.07, 15.879], [4.414, 7.567, 19.556]]}, "structure_after_r2SCAN": {"cell_angstrom": [10.5, 10.5, 29.0], "elements": "O O O Si O Si O Si O O O Si Si O Si O Si O O Si O O O Si Si O O O Si Si O Si O Si O Si O Si O Si O O Si O Si O O O O Si O O O O O O O O O O Si O Si O Si O O O O O Si O Hf Hf O Hf O O O O O O Hf O Hf Hf O Hf O Hf O O O O O Hf Hf Hf O O Hf O Hf O O O O Hf Hf O O O Hf O O O Hf O O Hf O O O Hf O O O O O O Hf O Hf O O O Hf O O Hf O O Hf O O O Ga Ge O O O Ga O O O Ga O O O Ga Ga O Ga Ge O", "tags": "111010011010001111101001000000111001010101100100101101010011110010001110222112122122121111221112111212121121212122121122212221212111212212121221111111111111111111111", "positions_angstrom": [[6.892, 4.428, 15.406], [5.507, 2.319, 14.025], [4.463, 0.193, 9.987], [3.048, 6.274, 8.715], [6.382, 7.879, 15.496], [3.704, 4.766, 6.25], [3.866, 1.414, 7.76], [3.94, 0.452, 11.484], [0.254, 9.318, 10.189], [5.513, 8.206, 5.635], [9.818, 7.758, 19.103], [8.765, 9.824, 6.568], [5.03, 0.634, 8.577], [2.208, 0.648, 5.811], [10.105, 9.153, 11.7], [5.087, 0.075, 12.548], [5.607, 7.057, 9.263], [7.354, 10.095, 10.912], [8.597, 1.637, 10.079], [8.962, 6.721, 6.759], [2.401, 5.858, 10.103], [8.94, 5.704, 8.039], [10.147, 10.12, 5.723], [2.404, 8.832, 12.688], [7.987, 1.631, 8.554], [7.657, 6.452, 5.788], [0.04, 3.918, 9.196], [5.44, 9.821, 7.686], [5.764, 9.775, 6.079], [8.961, 4.293, 8.835], [2.592, 10.088, 11.651], [7.319, 8.565, 11.441], [0.891, 1.443, 9.526], [3.611, 1.467, 6.16], [2.461, 5.691, 5.647], [7.038, 8.85, 14.453], [8.666, 0.412, 7.758], [6.412, 4.507, 10.774], [1.766, 6.825, 7.894], [0.78, 10.433, 9.238], [6.324, 6.992, 7.832], [7.89, 4.362, 10.06], [6.118, 0.947, 13.434], [6.371, 1.542, 8.627], [6.106, 6.777, 6.227], [6.647, 4.864, 12.313], [8.414, 3.063, 7.905], [5.112, 5.533, 5.824], [0.8, 5.689, 12.784], [1.471, 6.856, 6.285], [6.449, 7.931, 10.286], [9.592, 0.152, 12.08], [4.819, 0.511, 5.483], [3.526, 1.932, 11.829], [8.879, 8.308, 7.164], [3.534, 4.465, 12.228], [3.632, 4.993, 7.87], [3.628, 3.132, 5.837], [0.739, 8.676, 12.731], [0.65, 3.033, 11.701], [8.256, 0.821, 11.43], [6.724, 8.388, 12.92], [1.202, 9.896, 6.23], [1.726, 8.403, 5.75], [3.76, 3.353, 11.112], [1.096, 9.805, 7.834], [4.09, 7.516, 8.913], [7.354, 10.024, 5.751], [5.333, 3.271, 10.616], [2.622, 3.273, 9.918], [1.035, 3.039, 10.16], [10.402, 6.494, 6.017], [4.386, 9.464, 22.523], [9.643, 9.459, 22.535], [5.533, 0.711, 22.957], [3.41, 9.435, 18.806], [2.006, 4.221, 19.214], [0.606, 2.459, 21.138], [2.24, 5.972, 17.185], [5.858, 5.963, 21.138], [5.529, 4.214, 22.952], [7.31, 9.569, 17.348], [4.382, 5.961, 22.522], [8.389, 2.459, 20.952], [5.962, 0.612, 17.633], [1.724, 0.711, 21.42], [4.848, 6.147, 17.087], [0.768, 7.634, 17.686], [9.92, 2.399, 17.186], [8.724, 5.917, 18.88], [0.609, 9.461, 21.14], [8.384, 5.963, 20.951], [1.952, 0.73, 19.274], [9.01, 3.477, 13.525], [4.785, 9.418, 17.33], [1.718, 7.71, 21.416], [6.212, 4.4, 17.21], [3.298, 2.468, 18.824], [7.256, 7.813, 19.301], [3.092, 0.716, 22.895], [0.671, 0.761, 17.643], [0.286, 7.706, 22.95], [3.482, 5.894, 18.844], [5.528, 7.712, 22.953], [6.979, 2.422, 17.395], [10.183, 5.951, 17.388], [8.347, 0.712, 22.913], [6.076, 7.802, 17.538], [4.383, 2.461, 22.525], [4.507, 0.793, 19.053], [3.132, 5.958, 20.933], [2.871, 9.3, 14.163], [1.72, 4.209, 21.418], [3.137, 9.472, 20.935], [4.535, 4.072, 18.619], [5.864, 9.464, 21.143], [8.517, 2.469, 18.786], [4.265, 4.055, 15.863], [3.089, 4.212, 22.891], [9.64, 2.457, 22.534], [0.604, 5.958, 21.134], [1.971, 9.506, 17.344], [8.343, 7.712, 22.908], [6.974, 4.212, 21.434], [0.286, 4.208, 22.952], [7.354, 6.073, 17.461], [3.136, 2.459, 20.934], [1.948, 2.404, 17.304], [3.09, 7.713, 22.885], [9.746, 0.671, 19.028], [8.589, 9.444, 18.889], [0.476, 0.235, 15.318], [9.638, 5.957, 22.534], [7.233, 0.694, 19.322], [8.342, 4.21, 22.908], [8.392, 9.469, 20.952], [0.61, 4.085, 17.352], [0.29, 0.708, 22.955], [2.037, 7.646, 19.26], [6.978, 0.712, 21.437], [9.925, 9.346, 17.162], [5.863, 2.461, 21.144], [6.973, 7.712, 21.435], [0.517, 7.71, 15.48], [8.695, 8.956, 14.45], [9.77, 4.12, 18.963], [1.072, 6.165, 14.572], [4.156, 2.497, 15.151], [4.45, 1.492, 16.537], [8.894, 8.107, 11.515], [7.28, 4.223, 19.229], [2.516, 5.926, 11.92], [7.352, 1.541, 12.549], [5.574, 5.619, 9.954], [2.857, 6.41, 14.376], [2.246, 0.275, 14.873], [2.663, 1.938, 14.469], [6.577, 10.438, 14.619], [3.154, 7.609, 12.061], [10.648, 3.978, 13.198], [3.606, 5.76, 15.793], [0.676, 4.467, 15.217], [7.402, 4.129, 13.76], [10.09, 9.2, 15.393], [4.532, 7.647, 19.057]]}, "run_times": ["melt and quench of 2 cells with the learned potential PET-MAD, 64 runs (165 atoms): 2,608 to 5,691 s each on 4 vCPUs (AMD EPYC, Intel Xeon).", "r²SCAN relaxation, 128 runs (165 atoms): 103 to 816 s each on 16 vCPUs (AMD EPYC, Intel Xeon).", "HSE06 single point, 4 runs (165 atoms): 396 to 759 s each on 16 vCPUs (AMD EPYC)."]}